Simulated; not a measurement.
{"formula": "Sr8N4S", "space_group": "F-43m", "property": "surface energy and band edges", "of": {"face": "(3 1 1)", "terminations": ["N (out of 3 N), with 2 Sr at 0.99 Å beneath it as cut", "Sr, with Sr at 0.34 Å, S at 0.49 Å, 2 N (out of 3 N) at 0.93 Å and Sr at 1.45 Å beneath it as cut"]}, "method": {"name": "r²SCAN+rVV10 on a slab, with HSE06 for the band edges that are marked so", "program": "dft", "known_error": "We haven't tested such a face's values against measurement."}, "notes": ["The surface stress is rough: in our test on one face of a metal, it went from 0.8 to 1.9 N/m with the mesh and the thickness.", "The cut isn't flat, but goes round some atoms.", "The cut breaks 6.7 Sr–N (2.64 Å) and 1.0 Sr–S (2.80 Å) bonds per nm², for the two new faces together.", "The slab's two sides differ, so its energy and stress are their means, and any pair of numbers is in the order of the terminations.", "The slab is bare and stoichiometric. A learned potential (PET-OMat) chose its cut and starting positions, from which r²SCAN+rVV10 relaxed it, with its middle held. A reconstruction may have been missed."], "caution": "Some of these results are doubtful; see the notes after them.", "values": {"mean_surface_energy_J_per_m2": 0.65, "ionisation_energy_eV": null, "electron_affinity_eV": null, "mean_tensile_surface_stress_averaged_over_directions_N_per_m": 0.6, "outer_atoms_move_out_from_slab_middle_A": [{"N": -0.73}, {"Sr": -0.21}]}, "structure": {"cell": {"a": 11.255}, "sites": [["Sr", "16e", 0.1434, 0.1434, 0.1434], ["Sr", "16e", 0.6088, 0.6088, 0.6088], ["N", "16e", 0.3766, 0.3766, 0.3766], ["S", "4a", 0, 0, 0]], "relaxed_in": "r²SCAN+rVV10", "starting_structure": "a calculated one from the Alexandria database", "slab": {"atoms": 78, "thickness_A": 20.4, "surface_cell": {"a": 7.96, "b": 13.78, "gamma": 106.8}}}, "ground_state": {"method": "r²SCAN+rVV10", "program": "dft", "energy_above_hull_meV_per_atom": 70, "magnetic_order": "none"}, "notes_on_the_results": {"notes": ["Those differ slightly, which adds to the error of any difference between the runs, and can by itself fail a check.", "Once relaxed, the slab seems to have an electric field inside, which tilts its levels from one face to the other. So its levels are unreliable, and aren't given as values.", "Relaxing moves S atoms by up to 2.4 Å, so the values are of a face that has rearranged, and may no longer end as it was cut.", "The slab has next to no gap, because its faces have states of their own or charge passes between them. Moments or a larger reconstruction could open a gap and lower the energy.", "Another cut of this face gives 0.61 J/m², as the mean of its two sides.", "The remaining notes are on the crystal's structure and ground state.", "At its size, the gap in r²SCAN+rVV10 is typically 20 to 40% too narrow, by our tests, and can be under half the real one."]}, "run_times": {"this_property": ["The learned potential PET-OMat, first guess at the structure, which DFT may not use (13 atoms): 7 s on 4 vCPUs (Intel Xeon).", "The learned potential PET-OMat, screening and relaxations of candidate slabs, 3 runs (at most 128 atoms): from 86 s (1 face) to 6.0 min (7 faces) on 16 vCPUs (AMD EPYC), summing to 11 min.", "r²SCAN+rVV10 relaxation in a fixed cell, 11 runs (cell with vacuum): from 14 s (26 atoms, 9 k-points, 4 steps) to 4.4 min (52 atoms, 15 k-points, 4 steps) on 16 vCPUs, summing to 18 min.", "r²SCAN+rVV10 single point, 18 runs: from 19 s (26 atoms, 49 k-points, cell with vacuum) to 4.2 min (78 atoms, 28 k-points, cell with vacuum) on 16 vCPUs, summing to 32 min.", "r²SCAN+rVV10 single point, 3 runs: from 23 s (26 atoms, 9 k-points, cell with vacuum) to 72 s (13 atoms, 160 k-points) on 4 vCPUs (Intel Xeon), summing to 2.6 min.", "r²SCAN+rVV10 single point (39 atoms, 49 k-points, cell with vacuum): 60 s on 16 vCPUs (AMD EPYC).", "HSE06 single point with band energies (13 atoms, 4×4×4 k-mesh, bands at 2 k-points): 38 s on 16 vCPUs (AMD EPYC).", "r²SCAN+rVV10 single point with band energies (13 atoms, 4×4×4 k-mesh, bands at 1 k-point): 11 s on 4 vCPUs (Intel Xeon).", "r²SCAN+rVV10 single point with band energies (78 atoms, 28 k-points, bands at 15 k-points, cell with vacuum): 5.3 min on 16 vCPUs (AMD EPYC).", "HSE06 single point (26 atoms, 9 k-points, cell with vacuum): 7.8 min on 16 vCPUs (Intel Xeon).", "HSE06 single point, 2 runs (52 atoms, cell with vacuum): 2.2 min (6 k-points) and 3.1 min (9 k-points) on 16 vCPUs (AMD EPYC).", "Together these used 22 vCPU-hours.", "These runs were for 4 cuts of its faces together."]}}